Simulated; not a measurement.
{"formula": "La(OH)Se", "space_group": "P2_1/m", "property": "relaxed structure and formation energy", "method": {"name": "r²SCAN", "program": "dft", "known_error": "On compounds other than oxides and halides in our tests, it missed measured formation enthalpies by 0.06 eV per atom and volumes by 1.6% on average. Its competing phases and elements may have used any of our builds. Put on one zero, their energies agreed within 0.13 meV per atom in nine of ten, but about one magnetic run in fifty ended in another state."}, "notes": ["A learned potential took the relaxation's first steps, and DFT finished it. No distortion of lower symmetry was looked for, except any that an order of spins or orbitals brings, so the crystal may be unstable against one.", "The hull is built from a list of measured and predicted phases of these elements, in the same method. Most of those were relaxed by a learned potential and then loosely by DFT, which in a few left the potential's cell as it was.", "The formation energy leaves out zero-point energy, which matters with so much hydrogen.", "Our list of phases has no other structure of this formula, so none was compared.", "The gap in r²SCAN is typically 20 to 30% too narrow, by our tests."], "values": {"formation_energy_eV_per_atom": -2.219, "energy_above_hull_meV_per_atom": 0, "cohesive_energy_eV_per_atom": 5.13, "band_gap_eV": 2.8, "gap_is_direct": false, "least_direct_gap_eV": 3.1, "density_g_per_cm3": 4.93, "volume_Å3_per_atom": 19.78, "magnetic_order": "none", "dimensions_of_bonding": 3, "is_polar": false, "nearest_neighbours_Å": {"O–H": 0.97, "La–O": 2.49, "H–Se": 3.0}, "neighbours": {"La": "3 O (1 at 2.49 and 2 at 2.52 Å) and 4 Se (1 at 3.01, 1 at 3.04 and 2 at 3.09 Å)", "O": "1 H at 0.97 Å and 3 La (1 at 2.49 and 2 at 2.52 Å)", "H": "1 O at 0.97 Å, facing 2 Se at 3.00 Å (O–H···Se 119°)", "Se": "3 H (2 at 3.00 and 1 at 3.05 Å) (bonded to other atoms) and 4 La (1 at 3.01, 1 at 3.04 and 2 at 3.09 Å)"}, "lowest_mixture_of_other_formulas": [{"formula": "La(OH)3", "space_group": "P6_3/m", "share_of_atoms": 0.583, "formation_energy_eV_per_atom": -2.086, "structure_is_from": "the Materials Project"}, {"formula": "La2Se3", "space_group": "Pnma", "share_of_atoms": 0.417, "formation_energy_eV_per_atom": -2.348, "structure_is_by_analogy": true}], "energy_above_that_mixture_meV_per_atom": -25}, "structure": {"cell": {"a": 5.978, "b": 4.265, "c": 6.804, "beta": 114.19}, "sites": [["La", "2e", 0.1505, 0.25, 0.2825], ["O", "2e", 0.8276, 0.25, 0.9072], ["H", "2e", 0.6621, 0.25, 0.9001], ["Se", "2e", 0.6882, 0.25, 0.3575]], "relaxed_in": "r²SCAN", "before_relaxation": {"source": "a calculated one, made by putting other elements into a structure from the Materials Project or the Crystallography Open Database and relaxing it with the learned potential PET-OMat", "space_group": "P2_1/m", "cell": {"a": 5.987, "b": 4.254, "c": 6.947, "beta": 115.35}, "sites": [["La", "2e", 0.1451, 0.25, 0.2816], ["O", "2e", 0.8262, 0.25, 0.9052], ["H", "2e", 0.653, 0.25, 0.884], ["Se", "2e", 0.689, 0.25, 0.3629]]}}, "notes_on_the_results": {"notes": ["Through its 3 O and 4 Se, La shares edges with 8 La, and corners with 2 La.", "The formation energy is relative to double hcp La, O₂ molecules, H₂ molecules and trigonal Se.", "The relaxed crystal is itself among the listed phases, one from our own calculations.", "No moments survive from a start with parallel spins.", "The band gap is indirect, from the zone-boundary point k = (0, 0, 0.5) to a point near k = (0, 0.37, 0). The least direct gap lies at a point near k = (0, 0.26, 0). Here k is in the reciprocal axes of the conventional cell."]}, "run_times": {"relaxation_and_ground_state": ["The learned potential PET-MAD, first guess at the structure, which DFT may not use (8 atoms): 11 s on 4 vCPUs (AMD EPYC).", "r²SCAN single point, 2 runs (8 atoms): 9 s (72 k-points, spin-polarised) and 14 s (270 k-points) on 4 vCPUs (AMD EPYC).", "r²SCAN relaxation (8 atoms, 72 k-points, 6 steps): 12 s on 4 vCPUs (AMD EPYC).", "r²SCAN single point with band energies, 3 runs (8 atoms, 60 k-points): from 7 s (bands at 10 k-points) to 20 s (bands at 137 k-points) on 4 vCPUs (AMD EPYC), summing to 36 s.", "Together these used 5.5 vCPU-minutes."]}}